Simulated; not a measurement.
{"formula": "SrFeRuO6", "space_group": "P312", "property": "lattice thermal conductivity", "of": {"temperature_K": 600}, "method": {"name": "the phonons' Boltzmann equation with three-phonon, four-phonon and isotope scattering but none by spins, and wave-like tunnelling between branches, on forces from r²SCAN+U", "program": "The DFT code, phono3py 4.13 and FourPhonon 1.3, with our own scripts for the force constants", "known_error": "In our test of r²SCAN near 300 K on 44 crystals that are bonded in three dimensions, it lay typically 13% above single crystals' measured values and 50% above polycrystals', and one in ten was off by a factor of 2. None of those was a metal or a magnet, or held hydrogen."}, "notes": ["Fe and Ru are ordered here on sites with like surroundings, over which a real sample may mix them at random. The conductivity is the ordered model's. Scattering by disorder is left out, so the disordered alloy's may be several times lower, above all where it mixes unlike masses.", "The conductivity is a mean over directions, for the perfect lattice as it is at 0 K, whether or not that survives to this temperature.", "The force constants were fitted to the forces in 74 randomly displaced supercells, with Born charges found by perturbation theory with PBEsol+U, on the crystal as relaxed in that, with a U of 3.5 eV on Fe and 3.5 eV on Ru.", "The forces are those of the antiferromagnetic state that was calculated, at 0 K. Heat that the spins carry is left out, and so is their scattering of phonons. That scattering would lower the lattice's part, above all where the spins are disordered. In our test at 300 K, MnF₂, MnO and MnTe, and NiO and Fe₂O₃ with a U, came out at 0.7 to 1.4 times their measured conductivities, but Cr₂O₃ at 3.4 times.", "The strongest bonds set the cubic forces' share, which says little of a loosely held atom.", "The carriers' medians are weighted by the heat that each mode carries, and that of the free path needn't be the product of the other two. These medians follow whichever modes still carry the heat, so more scattering can raise them.", "The carriers' speed along a direction is only its part that way, and the figures that name no direction are of the mean.", "Branches are counted from the lowest at each wavevector.", "The phonons' mesh has 1,089 wavevectors, and a listed mode's share of the heat is that of all its equivalent wavevectors together. The modes nearest Γ also stand for the longer waves that the mesh misses, so their shares, and those of the lowest frequencies, depend on the mesh.", "Tunnelling between branches is in the conductivity, and is left out of the shares of the heat and of the medians.", "The heat capacity and the diffusivity too are the vibrations' alone.", "Wavevectors q are in the reciprocal axes of the conventional cell.", "The remaining notes are on the crystal's structure and ground state.", "r²SCAN+U can choose the wrong magnetic order, or give one to a crystal that really has none."], "caution": "The crystal's structure or ground state is in some doubt; see the notes after the results.", "structure": {"cell": {"a": 5.055, "c": 5.324}, "sites": [["Sr", "1a", 0, 0, 0], ["Fe", "1d", "1/3", "2/3", 0.5], ["Ru", "1f", "2/3", "1/3", 0.5], ["O", "6l", 0.3749, -0.0121, 0.6965]], "relaxed_in": "r²SCAN+U (U = 2.5 eV on Fe)", "starting_structure": "a calculated one from the Alexandria database"}, "values": {"conductivity_W_per_m_K": 3.6, "conductivity_by_axis_W_per_m_K": {"a": 4.4, "b": 4.4, "c": 2.1}, "isotopically_pure_conductivity_W_per_m_K": 3.6, "conductivity_in_100_nm_grains_W_per_m_K": 3.0, "conductivity_by_axis_within_one_100_nm_grain_W_per_m_K": {"a": 3.7, "b": 3.7, "c": 1.7}, "frequency_below_which_heat_is_carried_in_100_nm_grains_cm-1": {"50%": 80, "90%": 283}, "percent_of_heat_by_the_lowest_three_branches_in_100_nm_grains": 69, "lattice_thermal_diffusivity_mm2_per_s": 1.2, "isochoric_heat_capacity_MJ_per_m3_K": 2.92, "heat_carriers": {"median_free_path_nm": 10, "median_speed_km_per_s": 2.8, "median_lifetime_ps": 3.8, "percent_of_heat_capacity_that_carries_half_the_heat": 2.0}, "heat_carriers_along_the_best_direction": {"median_speed_km_per_s": 2.3, "median_lifetime_ps": 3.6, "percent_of_heat_capacity_that_carries_half_the_heat": 1.3}, "heat_carriers_along_the_worst_direction": {"median_speed_km_per_s": 1.7, "median_lifetime_ps": 4.9, "percent_of_heat_capacity_that_carries_half_the_heat": 0.69}, "frequency_below_which_heat_is_carried_cm-1": {"50%": 74, "90%": 229}, "percent_of_heat_by_frequency_cm-1": {"0 to 50": 25, "50 to 100": 45, "100 to 150": 8, "150 to 200": 9, "200 to 250": 3, "250 to 300": 3, "300 to 350": 3, "over 350": 4}, "percent_of_heat_by_branch": {"1": 24, "2": 24, "3": 27, "4": 3, "5": 1, "6": 6, "7 to 27": 16}, "modes_that_carry_the_most_heat": [{"branch": 3, "at": "q = (1/11, 0, 0)", "equivalent_wavevectors": 6, "frequency_cm-1": 47, "speed_km_per_s": 6.6, "lifetime_ps": 17, "percent_of_heat": 7.7}, {"branch": 1, "at": "q = (1/11, 0, 1/9)", "equivalent_wavevectors": 12, "frequency_cm-1": 30, "speed_km_per_s": 3.0, "lifetime_ps": 23, "percent_of_heat": 3.8}, {"branch": 3, "at": "q = (1/11, 0, 1/9)", "equivalent_wavevectors": 12, "frequency_cm-1": 56, "speed_km_per_s": 5.9, "lifetime_ps": 5.6, "percent_of_heat": 3.6}, {"branch": 3, "at": "q = (0, 0, 1/9)", "equivalent_wavevectors": 2, "frequency_cm-1": 34, "speed_km_per_s": 4.7, "lifetime_ps": 27, "percent_of_heat": 2.3}, {"branch": 2, "at": "q = (1/11, 0, 1/9)", "equivalent_wavevectors": 12, "frequency_cm-1": 30, "speed_km_per_s": 3.4, "lifetime_ps": 9.9, "percent_of_heat": 2.1}, {"branch": 3, "at": "q = (1/11, 1/11, 0)", "equivalent_wavevectors": 6, "frequency_cm-1": 78, "speed_km_per_s": 5.8, "lifetime_ps": 6.4, "percent_of_heat": 1.7}, {"branch": 2, "at": "q = (1/11, 0, 0)", "equivalent_wavevectors": 6, "frequency_cm-1": 26, "speed_km_per_s": 3.7, "lifetime_ps": 9.7, "percent_of_heat": 1.4}, {"branch": 2, "at": "q = (1/11, 1/11, 0)", "equivalent_wavevectors": 6, "frequency_cm-1": 42, "speed_km_per_s": 3.5, "lifetime_ps": 14, "percent_of_heat": 1.4}], "heat_capacity_weighted_anharmonic_linewidth_percent_of_frequency": 2.9, "cubic_forces_at_classical_thermal_displacements_percent_of_harmonic": 23, "four_phonon_percent_of_heat_carrying_phonons_scattering": 12, "tunnelling_percent_of_conductivity": 10}, "ground_state": {"method": "r²SCAN+U", "program": "dft", "energy_above_hull_meV_per_atom": 74, "magnetic_order": "antiferromagnetic"}, "notes_on_the_results": {"notes": ["The conductivity would be 13% higher without four-phonon scattering, and unchanged in the relaxation-time approximation.", "Our own correction for the longest sound waves, which phono3py's mesh samples poorly, gives 9% of the conductivity.", "The grains' walls are taken to scatter every phonon. The conductivity in grains includes 0.37 W/(m K) of tunnelling, which was calculated again with the walls' scattering added to the modes' widths. The values by axis within one grain include tunnelling.", "Tunnelling isn't calculated again for the mean values without four-phonon scattering and with one isotope of each element, but is held at 0.37 W/(m K).", "By the fitted force constants, the lowest optical mode at Γ is 125 cm⁻¹, moving the atoms mostly perpendicular to c, with 73% of its kinetic energy on Sr, 11% on O and 10% on Ru; and the lowest mode of the waves that double the cell, at L, is 50 cm⁻¹, moving the atoms mostly perpendicular to c, with 39% of its kinetic energy on Sr, 27% on O, 22% on Ru and 11% on Fe. A mode can be low because its atoms are heavy, so these shares needn't show which atom is held most loosely.", "A separate calculation of its harmonic spectrum, by frozen waves, found no imaginary mode at its own wavevectors.", "The remaining notes are on the crystal's structure and ground state.", "The crystal has moments on Ru, which has no U, and in our tests on such compounds the gap in r²SCAN+U was typically a third of HSE06's.", "The ground state leaves out spin–orbit coupling, which is strong on Ru, and can change or remove the moments, and with them the order and any gap."]}, "run_times": {"this_property": ["Drawing of randomly displaced supercells: 1 s on 4 vCPUs (AMD EPYC).", "r²SCAN+U single point, 82 runs (spin-polarised): from 15 s (54 atoms, 2×2×2 k-mesh) to 3.6 min (90 atoms, 2×2×2 k-mesh) on 16 vCPUs, summing to 62 min.", "PBEsol+U single point, 2 runs (18 atoms, spin-polarised): 13 s (48 k-points) and 41 s (256 k-points) on 4 vCPUs (AMD EPYC).", "PBEsol+U relaxation (18 atoms, 108 k-points, spin-polarised, 5 steps): 10 s on 16 vCPUs (AMD EPYC).", "PBEsol+U single point with band energies, 3 runs (18 atoms, 256 k-points, spin-polarised): from 16 s (bands at 14 k-points) to 34 s (bands at 87 k-points) on 16 vCPUs (AMD EPYC), summing to 77 s.", "PBEsol+U DFPT permittivity and Born charges with their ground state (18 atoms, 256 k-points, further k-points of its own for the field's response, spin-polarised): 75 s on 16 vCPUs (AMD EPYC).", "phono3py and FourPhonon, phonon Boltzmann transport with three-phonon scattering and randomly sampled four-phonon processes, after a fit of force constants to given forces (9 atoms, 1,089 three-phonon q-points): 4.9 min on 16 vCPUs (AMD EPYC).", "Together these used 18 vCPU-hours."]}}